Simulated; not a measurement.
{"formula": "CsAgBiF6", "space_group": "P1", "property": "refractive index and optical absorption", "method": {"name": "r²SCAN by independent particles, moved to HSE06's gap, without excitons, local fields, phonons or spin–orbit coupling", "program": "dft", "known_error": "We have no test on magnets, and in our tests on 54 other crystals with direct gaps over 1.2 eV, it missed the refractive index measured below the gap by 3% on average."}, "notes": ["The onsets share the error of HSE06's gap. We have no test on such magnets, and in our tests on 44 magnetic insulators of 3d metals HSE06 missed the measured gap by 0.7 eV on average.", "The remaining notes are on the crystal's structure and ground state.", "r²SCAN can choose the wrong magnetic order, or give one to a crystal that really has none."], "caution": "Some of these results are doubtful; see the notes after them.", "structure": {"cell": {"a": 4.538, "b": 6.076, "c": 6.71, "alpha": 115.2, "beta": 92.13, "gamma": 89.22}, "sites": [["Cs", "1a", 0, 0, 0], ["Ag", "1a", 0.6434, 0.3224, 0.6707], ["Bi", "1a", 0.5581, 0.6709, 0.3315], ["F", "1a", 0.4846, 0.3006, 0.2632], ["F", "1a", 0.4777, 0.5996, 0.9618], ["F", "1a", 0.459, 0.0426, 0.7178], ["F", "1a", 0.8105, 0.6002, 0.5931], ["F", "1a", 0.8639, 0.0253, 0.4363], ["F", "1a", 0.9669, 0.5548, 0.1859]], "relaxed_in": "r²SCAN", "starting_structure": "a calculated one from the Alexandria database"}, "values": {"refractive_index_at_long_wavelengths": 1.65, "electronic_permittivity": 2.73, "refractive_index_at_589_nm": 1.69, "refractive_index_at_589_nm_by_polarisation": {"at 23° from a": 1.59, "at 30° from b": 1.72, "at 54° from c": 1.76}, "birefringence_at_long_wavelengths": 0.127, "birefringence_at_589_nm": 0.161, "abbe_number": 17, "onset_of_direct_absorption_at_1_per_μm_eV": 2.9, "onset_above_band_gap_eV": 0.05, "onset_of_direct_absorption_at_10_per_μm_eV": 3.51, "direct_absorption_at_589_nm_per_μm": 0, "efficiency_of_an_ideal_solar_cell_0.5_μm_thick_by_direct_absorption_percent": 2.2}, "ground_state": {"method": "r²SCAN", "program": "dft", "energy_above_hull_meV_per_atom": 81, "magnetic_order": "antiferromagnetic"}, "notes_on_the_results": {"notes": ["Every transition is moved up by 1.58 eV, which makes the least direct gap 2.90 eV, as in HSE06. The band gap in HSE06 is 2.84 eV, and without phonons nothing is absorbed between the two.", "The transition across r²SCAN's least direct gap is weak: its Kane energy 2|p|²/m is 0.03 eV, as a mean over polarisations. No transition at that point up to 3.0 eV higher has a mean Kane energy of 1 eV.", "Some polarisation reaches 1 per μm at 2.90 eV, and each has done so by 3.71 eV. But they don't all reach it at once until 4.03 eV.", "Up to 10 eV, the mean ε₂, smoothed by 0.1 eV, has 5 peaks, of which the lowest in energy and the most prominent are 0.70 at 3.6 eV, 1.1 at 5.1 eV, 1.5 at 5.8 eV and 2.5 at 9.0 eV.", "Sunlight (AM1.5G) offers 2.8 mA/cm² above the band gap of 2.84 eV, of which a film 500 nm thick on a mirror, with no reflection at its front, absorbs 1.0 by direct transitions. With only the radiative loss of a perfect absorber with that gap, a film's efficiency would be 2.2%. That is as uncertain as the absorption near the edge.", "The shift exceeds the gap that it corrects, so the strength of the absorption near the edge is uncertain. Where that absorption is strong, the index is uncertain too, even at long wavelengths. In a magnet one shift for all transitions is crude, and those within an ion's own shell, which colour many such crystals, are missing. If p, d or f levels of Bi form a band edge, spin–orbit coupling mixes them, which can brighten a weak or forbidden transition, though not one that parity forbids, and can shrink the spread between polarisations.", "The remaining notes are on the crystal's structure and ground state.", "The crystal's relaxation moved far from the starting structure.", "Without a U, the gap in r²SCAN of a compound with moments on an open d shell can be several times too narrow."]}, "run_times": {"this_property": ["HSE06 single point with band energies (18 atoms, 24 k-points, bands at 4 k-points, spin-polarised): 34 s on 16 vCPUs (AMD EPYC).", "r²SCAN single point with independent-particle optics (18 atoms, 120 k-points, 151 bands, k·p interpolation between the k-points, spin-polarised): 3.5 min on 16 vCPUs (Intel Xeon).", "r²SCAN single point with independent-particle optics (18 atoms, 120 k-points, 1 k-point for the optics, 25 empty bands, spin-polarised): 60 s on 16 vCPUs (Intel Xeon).", "Together these used 81 vCPU-minutes."]}}